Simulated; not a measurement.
{"property": "binding of a point defect to a dislocation", "host": "GaSb", "host_structure": "zinc-blende", "dislocation": "30° Shockley partial", "burgers_vector": "1/6⟨112⟩, 2.50 Å long", "line": "⟨110⟩", "glide_plane": "{111}", "core": "Ga core", "form": "glide set, with its core atoms paired along the line", "defect": "C in place of Ga", "series": ["Substitutes for Ga, and its vacancy, at the 30° Shockley partial (Ga core) in GaSb, by defect", "C in place of Ga at the dislocations of GaSb, by dislocation"], "definition": "The defect's energy in the perfect crystal less that at its best place found at the core, each over the same cell without it, so that a positive value means attraction. The defect is defined by the atoms added and removed, and may take any shape. The main value has the Fermi level at the middle of each method's own gap, and on each side the charge that HSE06 makes stable there, among those found. The cores' own bands keep their filling. The guest has left its site and is bonded to Ga, as when it changes places with a neighbour, both at the core and in the perfect crystal. No start had the guest and that neighbour far apart, which may be lower still.", "cell": "A periodic cell of 576 atoms, 17.3 Å long along the line, has two straight dislocations of opposite sign, joined by a ribbon of intrinsic stacking fault. Each lies 21 Å from the nearest other, and the cell was strained to cancel its mean stress, except along the line. The two cores are chemically unlike, and can carry opposite charges, which shifts each one's electrostatic potential. One dislocation takes the defect.", "method": "Plane-wave PAW DFT in our DFT code, at 0 K, with no vibrations or spin–orbit coupling. Every run has a cutoff of 330 eV (the middle of its fade, and below the program's default for many elements), with our DFT code's larger frozen core for Sb, and Gaussian smearing of 0.01 eV. r²SCAN relaxed the structures, at its own lattice. The values in HSE06 and a dielectric-dependent r²SCAN hybrid (6.4% exact exchange, which is 1/ε∞ in r²SCAN) are single points on those. Each supercell's energy follows our DFT code's search for lower electronic states, magnetic ones included. The reference is a perfect supercell of 576 atoms with the same length along the line. Forces are under 0.02 eV/Å, at the k-point (¼, ¼, ¼). Charged cells have Kumagai and Oba's correction, with r²SCAN's static permittivity (a mean of 16.8), and the two cells are aligned by the potential at the atoms farthest from the cores. A charge counts only where our own test finds its carriers bound to the defect, and not spread through the cell or along a core. A carrier that only a hybrid's own relaxation would trap is missed.", "search": "At the core the learned potential PET-MAD made 62 relaxations, from unlike sites and from random leaps. At each charge of the main search another learned potential relaxed 42 starts. DFT relaxed 30 structures: the lowest of those and some sites picked for their strain or bonding, and at other charges its own lowest and some with a bond opened, and some in which the guest had changed places with a neighbour, on selected bonds only. The perfect crystal was searched likewise, with 16 in DFT, some from such a change of places.", "known_errors": "This kind of calculation missed its small check against measurements. In Si, r²SCAN binds neutral O 44% and neutral B 90% more strongly than measured, and neutral Au 53% more weakly, though measurements average over sites. A weaker check of sites, mostly against images of nitride alloys, passed with 9 of 10: in eight cases in GaN, AlN and diamond (four from one experiment) r²SCAN puts the solute on the observed side of the core, as its size alone would, and in GaN it picks the dislocation that gathers more Al, but not the one that gathers more Mg. Binding energies in other hosts, and the charge levels, are unchecked. In 15 repeats, a cell with 1.8 times the atoms changed r²SCAN's binding by 0.025 eV (3%) on average, and by up to 0.08 eV (20%) for a charged dopant in GaAs. In 5, a longer line changed it by 0.016 eV (1%) on average. In 29 random cases, two searches from different seeds, one twice as wide and neither with exchanges of atoms, gave main values within 0.05 eV in 25. For a vacancy and an interstitial in SiC they differed by 0.6 and 0.7 eV (19 and 66%). In 6 cases the energy at some charge differed by over 0.1 eV, so the other charges and the levels are less sure. On 67 bindings in 14 semiconductors, r²SCAN in VASP differed by 0.024 eV (2%) on average, and at most by 0.18 eV (43%), for Cu in InP. That leaves out five in which VASP ended in another spin state, and those in which it gave no value. In 58 tests of r²SCAN, PBEsol and RPBE on small cells, these settings gave forces within 0.5% of those at 600 eV with the default cores.", "doubts": ["A charged defect's binding here includes the electrostatic potential of a charged line, which depends on the distance to the other core, and in a real crystal on its screening.", "Some of these results are doubtful; see the notes after them."], "charge": {"at_the_core": 1, "in_the_perfect_crystal": 1}, "binding_energy_eV": {"r²SCAN": 1.2, "HSE06": 1.29, "dielectric-dependent r²SCAN hybrid": 1.25}, "agreement": "All find attraction. They span 0.09 eV, or 7% of their mean size.", "by_charge": {"+1": {"r²SCAN at the core": "3 Ga + 1 Sb at 2.06–2.24 Å, 0.0 μB", "r²SCAN in the perfect crystal": "3 Ga + 1 Sb at 2.11–2.25 Å, 0.0 μB", "binding_eV": {"r²SCAN": 1.2, "HSE06": 1.29}}, "0": {"r²SCAN at the core": "3 Ga + 1 Sb at 2.06–2.23 Å, 1.0 μB, but not stable while the clean core is neutral, so the core itself may hold these carriers", "r²SCAN in the perfect crystal": "3 Ga + 1 Sb at 2.06–2.35 Å, 1.0 μB"}, "−1": {"r²SCAN at the core": "3 Ga + 1 Sb at 2.03–2.22 Å, 0.0 μB, but not stable while the clean core is neutral, so the core itself may hold these carriers", "r²SCAN in the perfect crystal": "3 Ga + 1 Sb at 2.03–2.33 Å, 0.0 μB"}, "−2": {"r²SCAN at the core": "leaves electrons in a band", "r²SCAN in the perfect crystal": "leaves electrons in a band"}, "−3": {"r²SCAN at the core": "leaves electrons in a band", "r²SCAN in the perfect crystal": "leaves electrons in a band"}}, "charge_levels": {"about": "Transitions between the charges that count, in eV above the perfect crystal's valence edge, so with no shallow, hydrogen-like ones. HSE06 has only the charges that r²SCAN makes stable, or nearly so, in or near its gap, at the core or in the crystal. The core's are given only within the window in which the clean core stays neutral, as judged by the clean array's bands and by opening a bond to trap two carriers.", "r²SCAN": {"crystal's_gap": 0.42, "in_the_perfect_crystal": {"+1/0": 0.16}, "window": [0.09, 0.36], "at_the_core": "none found", "binding_eV_with_the_Fermi_level_at_the_window's_ends": [1.2, 1.0]}, "HSE06": {"crystal's_gap": 0.78, "in_the_perfect_crystal": {"+1/0": 0.4, "0/−1": 0.66}, "window": [0.1, 0.69], "at_the_core": "none found", "binding_eV_with_the_Fermi_level_at_the_window's_ends": [1.29, 0.96]}}, "by_place": {"about": "r²SCAN's binding at each unlike place that it relaxed, with the charge +1 there and in the perfect crystal. In the crystal the guest has changed places with a neighbour, so a place where it has kept its site is omitted, unless that is the best. Where the guest has left its site, x and y are its own, and the volume is that site's.", "columns": ["x from the core's middle (Å)", "y", "the clean site's volume (% over the crystal's)", "nearest atoms", "binding (eV)"], "rows": [[0.0, 3.2, -4.7, "3 Ga + 1 Sb at 2.06–2.24 Å", 1.2], [-2.3, -0.5, -4.7, "3 Ga + 1 Sb at 2.09–2.22 Å", 1.02], [2.4, -0.5, -5.2, "3 Ga + 1 Sb at 2.10–2.21 Å", 0.96], [-1.2, 6.7, -4.9, "3 Ga + 1 Sb at 2.08–2.22 Å", 0.72], [-2.2, -0.5, -5.2, "3 Ga + 1 Sb at 2.09–2.30 Å", 0.54], [2.3, -0.5, -4.7, "3 Ga + 1 Sb at 2.10–2.29 Å", 0.43], [-1.3, 6.6, -1.8, "3 Ga + 1 Sb at 2.08–2.24 Å", 0.42]]}, "structures_in_r²SCAN": {"about": "Of the main states. Atoms are given in Å from the guest, with z along the line, and at the core y normal to {111}. The crystal's nearest neighbours are 2.66 Å apart. A Löwdin charge depends on its basis, and suits only a comparison of the two places.", "clean_core": {"period_ang": 8.67, "in_8.67_ang_of_line": {"rings_of_3_4_5_or_7_atoms": {"5": 3}, "atoms_without_their_four_usual_neighbours": {"Ga bonded to 1 Ga and 3 Sb": 2}}, "shortest_and_longest_bonds_ang": {"Ga–Sb": [2.61, 2.76], "Ga–Ga": [2.51, 2.51]}, "least_and_greatest_bond_angle_deg": [87, 130]}, "at_the_core": {"ang_from_the_core's_middle": 3.2, "side": "the extra half-plane's (compressed)", "clean_site's_Voronoi_volume_percent_over_the_crystal's": -4.7, "clean_site's_neighbours": {"Ga": 1, "Sb": 3}, "electron's_potential_energy_at_the_clean_site_over_the_far_atoms'_eV": 0.5, "nearest_atoms": "3 Ga + 1 Sb at 2.06–2.24 Å", "ang_off_its_site": 2.73, "host_atoms_that_moved_over_0.3_bonds": 1, "Lowdin_charge_e": -0.71, "moment_added_to_the_cell_muB": 0.0, "charge_correction_eV": 0.04, "shape": "The guest has left its site and is bonded to Ga, as when it changes places with a neighbour. The clean site is the one that it has left.", "atoms": ["C 0.00 0.00 0.00", "Ga -0.95 0.52 -1.75", "Ga 1.97 0.62 -0.17", "Ga -0.98 0.76 1.68", "Sb 0.04 -2.15 0.65", "Sb 3.58 -0.19 1.81", "Sb -3.53 -0.17 -1.99", "Sb -1.17 3.22 -2.18", "Sb 2.44 3.27 -0.21", "Sb 0.01 0.05 4.10", "Sb -1.21 3.38 2.03", "Sb -3.50 -0.18 2.22", "Sb 3.54 -0.14 -2.36", "Sb 0.02 -0.13 -4.30", "Sb 2.21 -3.68 -0.52", "Ga 0.08 -2.50 3.58", "Sb -2.32 -3.70 0.22"]}, "in_the_perfect_crystal": {"nearest_atoms": "3 Ga + 1 Sb at 2.11–2.25 Å", "ang_off_its_site": 2.74, "host_atoms_that_moved_over_0.3_bonds": 1, "Lowdin_charge_e": -0.69, "moment_added_to_the_cell_muB": 0.0, "charge_correction_eV": 0.04, "shape": "The guest has left its site and is bonded to Ga, as when it changes places with a neighbour.", "atoms": ["C 0.00 0.00 0.00", "Ga 2.00 0.66 0.00", "Ga -1.00 0.66 1.74", "Ga -1.00 0.66 -1.74", "Sb 0.00 -2.25 0.00", "Sb -1.21 3.35 2.10", "Sb -1.21 3.35 -2.10", "Sb 2.42 3.35 0.00", "Sb 3.63 -0.05 -2.09", "Sb 3.63 -0.05 2.09", "Sb -3.62 -0.05 2.10", "Sb -3.62 -0.05 -2.10", "Sb -0.01 -0.05 4.20", "Sb -0.01 -0.05 -4.21", "Sb 1.29 -3.57 2.24", "Sb 1.30 -3.58 -2.24", "Sb -2.59 -3.58 0.00"]}}, "notes_on_the_results": {"doubts": ["Our DFT code warned of gap_may_close in HSE06 and the dielectric-dependent r²SCAN hybrid."]}, "run_times": ["r²SCAN relaxation of the host alone in the dipole's cell, with a search for lower electronic states, in our DFT code (576 atoms): 65 s on one H100.", "a search of a defect's sites and shapes, with the learned potential PET-MAD, 2 runs (576 atoms): 145 to 176 s each on 16 vCPUs (Intel Xeon).", "r²SCAN relaxation of the defect in the dipole's cell, with a search for lower electronic states, in our DFT code, 30 runs (576 atoms): 62 to 174 s each on one H100.", "relaxations with a learned potential, and not DFT, 10 runs (576 atoms): 2 to 9 s each on one shared H100.", "r²SCAN relaxation of the host after the guest has left, in the dipole's cell, with a search for lower electronic states, in our DFT code, 3 runs (576 atoms): 67 to 71 s each on one H100.", "HSE06 single point of the defect in the dipole's cell, with a search for lower electronic states, in our DFT code, 3 runs (576 atoms): 150 to 160 s each on one H100.", "HSE06 single point of the host alone in the dipole's cell, with a search for lower electronic states, in our DFT code (576 atoms): 136 s on one H100.", "r²SCAN relaxation of carriers that the clean core traps, in the dipole's cell, with a search for lower electronic states, in our DFT code, 2 runs (576 atoms): 66 to 72 s each on one H100.", "HSE06 single point of carriers that the clean core traps, in the dipole's cell, with a search for lower electronic states, in our DFT code (576 atoms): 133 s on one H100.", "dielectric-dependent r²SCAN hybrid single point of the defect in the dipole's cell, with a search for lower electronic states, in our DFT code (576 atoms): 177 s on one H100.", "dielectric-dependent r²SCAN hybrid single point of the host alone in the dipole's cell, with a search for lower electronic states, in our DFT code (576 atoms): 178 s on one H100.", "r²SCAN relaxation of the host alone in the perfect supercell, with a search for lower electronic states, in our DFT code (576 atoms): 57 s on one H100.", "r²SCAN relaxation of the defect in the perfect supercell, with a search for lower electronic states, in our DFT code, 16 runs (576 atoms): 60 to 159 s each on one H100.", "HSE06 single point of the defect in the perfect supercell, with a search for lower electronic states, in our DFT code, 3 runs (576 atoms): 151 to 162 s each on one H100.", "HSE06 single point of the host alone in the perfect supercell, with a search for lower electronic states, in our DFT code (576 atoms): 136 s on one H100.", "dielectric-dependent r²SCAN hybrid single point of the defect in the perfect supercell, with a search for lower electronic states, in our DFT code (576 atoms): 177 s on one H100.", "dielectric-dependent r²SCAN hybrid single point of the host alone in the perfect supercell, with a search for lower electronic states, in our DFT code (576 atoms): 161 s on one H100."]}